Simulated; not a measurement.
{"series": "A molecule breaks one of a surface atom's bonds (the etchant: CHF₃; the proton's relay: none; the surface: amorphous Si₃N₄ with 4.3 F and 4.3 NH per nm²; the site: 1; the atom's end groups at first: F; the kind of bond: one to the solid; the earlier steps' gas: HF)", "what_changes": "the number of earlier steps on that atom", "about": "These values are gathered from the members' own records, and the series may have further members that aren't given here. A pair of members is compared in the methods that have both. The methods disagree on it if two put it in opposite orders, each by more than any stated margin, and it's otherwise too close to tell if one is within that margin. Signs are counted likewise. A percentage is null where the mean size is within the margin. Agreement between methods doesn't show that they're right.", "quantities": [{"quantity": "the barrier from the lowest earlier minimum on the surface to the saddle, in eV", "methods_and_checks": ["Plane-wave PAW DFT on slabs in VASP 6.6.1, with no zero-point terms. A learned potential proposed the structures, r²SCAN+rVV10 converged them, and any other method is a single point on those. Where 17 saddles from the same search were set against experiments, mostly for small molecules on silicon and metals, r²SCAN+rVV10's energy from the gas was off by 0.38 eV on average (70% of their mean size), and too low in 16. Against seven measured activation energies of eliminations from silanes, halodisilanes and germanes in the gas, r²SCAN+rVV10 with zero-point terms was off by 0.18 eV on average (8%), and missed our mark on the changes between like reactions (0.28 eV off, or about 100% of their mean size). On those molecules ωB97M-V (7%) and CCSD(T) (5%) met our marks. The highest step of one atom's removal didn't predict the measured activation energies of eight whole etches of Si and SiO₂, and missed our mark. Three of those, all by halogens or their atoms, had a stage for which no path to a stable product was found, and the other five were off by 0.8 eV on average (about 80%). These checks, and any counts of repeated searches, are from calculations in our DFT code, another code. The quickest 26 of 28 steps that were searched afresh in both codes had the same sort of outcome, though in one a search found only a part of the path. Their r²SCAN+rVV10 barriers and other energies differed by a mean 0.018 eV (under 2%), and by at most 0.05 eV but for two reaction energies (0.13 and 0.28 eV), whose searches probably found different products. The other 2 weren't compared. RPBE has no dispersion term, so can put a state that dispersion binds, as it does a large adsorbed molecule, far too high. The methods' agreement is therefore also counted without it."], "members": [{"member": "0, (*N)₃SiF, bond to *N (a back bond)", "note": "Its own record lists a doubt.", "r²SCAN+rVV10": 3.06, "HSE06-D3(BJ)": 3.45, "rev-vdW-DF2": 2.93, "RPBE": 3.35}, {"member": "1, (*N)₂SiF₂, bond to *N (a back bond)", "note": "Its own record lists a doubt.", "r²SCAN+rVV10": 3.0, "HSE06-D3(BJ)": 3.31, "rev-vdW-DF2": 2.86, "RPBE": 3.14}, {"member": "2, (*N)SiF₃, bond to *N (a back bond)", "note": "Its own record lists a doubt.", "r²SCAN+rVV10": 2.77, "HSE06-D3(BJ)": 3.04, "rev-vdW-DF2": 2.67, "RPBE": 3.02}], "agreement": {"margin": 0.03, "all methods but RPBE": {"on_each_member's_sign": {"agree": 3, "disagree": 0}, "on_each_pair's_order": {"agree": 3, "disagree": 0}}, "all methods": {"on_each_member's_sign": {"agree": 3, "disagree": 0}, "on_each_pair's_order": {"agree": 3, "disagree": 0}}, "HSE06-D3(BJ) against r²SCAN+rVV10": {"on_each_member's_sign": {"agree": 3, "disagree": 0}, "on_each_pair's_order": {"agree": 3, "disagree": 0}, "mean_difference": 0.323, "mean_absolute_difference_as_percent_of_the_mean_size": 11.0, "mean_absolute_difference_in_changes_between_members_as_percent_of_their_mean_size": 41.4}, "rev-vdW-DF2 against r²SCAN+rVV10": {"on_each_member's_sign": {"agree": 3, "disagree": 0}, "on_each_pair's_order": {"agree": 3, "disagree": 0}, "mean_difference": -0.123, "mean_absolute_difference_as_percent_of_the_mean_size": 4.2, "mean_absolute_difference_in_changes_between_members_as_percent_of_their_mean_size": 13.8}, "RPBE against r²SCAN+rVV10": {"on_each_member's_sign": {"agree": 3, "disagree": 0}, "on_each_pair's_order": {"agree": 3, "disagree": 0}, "mean_difference": 0.227, "mean_absolute_difference_as_percent_of_the_mean_size": 7.7, "mean_absolute_difference_in_changes_between_members_as_percent_of_their_mean_size": 51.7}}}, {"quantity": "the largest rise on the whole way from the reactants to the products, any desorption included, in eV", "methods_and_checks": ["Plane-wave PAW DFT on slabs in VASP 6.6.1, with no zero-point terms. A learned potential proposed the structures, r²SCAN+rVV10 converged them, and any other method is a single point on those. Where 17 saddles from the same search were set against experiments, mostly for small molecules on silicon and metals, r²SCAN+rVV10's energy from the gas was off by 0.38 eV on average (70% of their mean size), and too low in 16. Against seven measured activation energies of eliminations from silanes, halodisilanes and germanes in the gas, r²SCAN+rVV10 with zero-point terms was off by 0.18 eV on average (8%), and missed our mark on the changes between like reactions (0.28 eV off, or about 100% of their mean size). On those molecules ωB97M-V (7%) and CCSD(T) (5%) met our marks. The highest step of one atom's removal didn't predict the measured activation energies of eight whole etches of Si and SiO₂, and missed our mark. Three of those, all by halogens or their atoms, had a stage for which no path to a stable product was found, and the other five were off by 0.8 eV on average (about 80%). These checks, and any counts of repeated searches, are from calculations in our DFT code, another code. The quickest 26 of 28 steps that were searched afresh in both codes had the same sort of outcome, though in one a search found only a part of the path. Their r²SCAN+rVV10 barriers and other energies differed by a mean 0.018 eV (under 2%), and by at most 0.05 eV but for two reaction energies (0.13 and 0.28 eV), whose searches probably found different products. The other 2 weren't compared. RPBE has no dispersion term, so can put a state that dispersion binds, as it does a large adsorbed molecule, far too high. The methods' agreement is therefore also counted without it."], "members": [{"member": "0, (*N)₃SiF, bond to *N (a back bond)", "note": "Its own record lists a doubt.", "r²SCAN+rVV10": 3.06, "HSE06-D3(BJ)": 3.45, "rev-vdW-DF2": 2.93, "RPBE": 3.44}, {"member": "1, (*N)₂SiF₂, bond to *N (a back bond)", "note": "Its own record lists a doubt.", "r²SCAN+rVV10": 3.0, "HSE06-D3(BJ)": 3.31, "rev-vdW-DF2": 2.86, "RPBE": 3.18}, {"member": "2, (*N)SiF₃, bond to *N (a back bond)", "note": "Its own record lists a doubt.", "r²SCAN+rVV10": 2.77, "HSE06-D3(BJ)": 3.04, "rev-vdW-DF2": 2.67, "RPBE": 3.13}], "agreement": {"margin": 0.03, "all methods but RPBE": {"on_each_member's_sign": {"agree": 3, "disagree": 0}, "on_each_pair's_order": {"agree": 3, "disagree": 0}}, "all methods": {"on_each_member's_sign": {"agree": 3, "disagree": 0}, "on_each_pair's_order": {"agree": 3, "disagree": 0}}, "HSE06-D3(BJ) against r²SCAN+rVV10": {"on_each_member's_sign": {"agree": 3, "disagree": 0}, "on_each_pair's_order": {"agree": 3, "disagree": 0}, "mean_difference": 0.323, "mean_absolute_difference_as_percent_of_the_mean_size": 11.0, "mean_absolute_difference_in_changes_between_members_as_percent_of_their_mean_size": 41.4}, "rev-vdW-DF2 against r²SCAN+rVV10": {"on_each_member's_sign": {"agree": 3, "disagree": 0}, "on_each_pair's_order": {"agree": 3, "disagree": 0}, "mean_difference": -0.123, "mean_absolute_difference_as_percent_of_the_mean_size": 4.2, "mean_absolute_difference_in_changes_between_members_as_percent_of_their_mean_size": 13.8}, "RPBE against r²SCAN+rVV10": {"on_each_member's_sign": {"agree": 3, "disagree": 0}, "on_each_pair's_order": {"agree": 3, "disagree": 0}, "mean_difference": 0.307, "mean_absolute_difference_as_percent_of_the_mean_size": 10.4, "mean_absolute_difference_in_changes_between_members_as_percent_of_their_mean_size": 69.0}}}, {"quantity": "the saddle's energy from the gas, in eV", "methods_and_checks": ["Plane-wave PAW DFT on slabs in VASP 6.6.1, with no zero-point terms. A learned potential proposed the structures, r²SCAN+rVV10 converged them, and any other method is a single point on those. Where 17 saddles from the same search were set against experiments, mostly for small molecules on silicon and metals, r²SCAN+rVV10's energy from the gas was off by 0.38 eV on average (70% of their mean size), and too low in 16. Against seven measured activation energies of eliminations from silanes, halodisilanes and germanes in the gas, r²SCAN+rVV10 with zero-point terms was off by 0.18 eV on average (8%), and missed our mark on the changes between like reactions (0.28 eV off, or about 100% of their mean size). On those molecules ωB97M-V (7%) and CCSD(T) (5%) met our marks. The highest step of one atom's removal didn't predict the measured activation energies of eight whole etches of Si and SiO₂, and missed our mark. Three of those, all by halogens or their atoms, had a stage for which no path to a stable product was found, and the other five were off by 0.8 eV on average (about 80%). These checks, and any counts of repeated searches, are from calculations in our DFT code, another code. The quickest 26 of 28 steps that were searched afresh in both codes had the same sort of outcome, though in one a search found only a part of the path. Their r²SCAN+rVV10 barriers and other energies differed by a mean 0.018 eV (under 2%), and by at most 0.05 eV but for two reaction energies (0.13 and 0.28 eV), whose searches probably found different products. The other 2 weren't compared. RPBE has no dispersion term, so can put a state that dispersion binds, as it does a large adsorbed molecule, far too high. The methods' agreement is therefore also counted without it."], "members": [{"member": "0, (*N)₃SiF, bond to *N (a back bond)", "note": "Its own record lists a doubt.", "r²SCAN+rVV10": 2.72, "HSE06-D3(BJ)": 3.17, "rev-vdW-DF2": 2.65, "RPBE": 3.44}, {"member": "1, (*N)₂SiF₂, bond to *N (a back bond)", "note": "Its own record lists a doubt.", "r²SCAN+rVV10": 2.59, "HSE06-D3(BJ)": 2.95, "rev-vdW-DF2": 2.49, "RPBE": 3.18}, {"member": "2, (*N)SiF₃, bond to *N (a back bond)", "note": "Its own record lists a doubt.", "r²SCAN+rVV10": 2.34, "HSE06-D3(BJ)": 2.71, "rev-vdW-DF2": 2.3, "RPBE": 3.13}], "agreement": {"margin": 0.03, "all methods but RPBE": {"on_each_member's_sign": {"agree": 3, "disagree": 0}, "on_each_pair's_order": {"agree": 3, "disagree": 0}}, "all methods": {"on_each_member's_sign": {"agree": 3, "disagree": 0}, "on_each_pair's_order": {"agree": 3, "disagree": 0}}, "HSE06-D3(BJ) against r²SCAN+rVV10": {"on_each_member's_sign": {"agree": 3, "disagree": 0}, "on_each_pair's_order": {"agree": 3, "disagree": 0}, "mean_difference": 0.393, "mean_absolute_difference_as_percent_of_the_mean_size": 15.4, "mean_absolute_difference_in_changes_between_members_as_percent_of_their_mean_size": 23.7}, "rev-vdW-DF2 against r²SCAN+rVV10": {"on_each_member's_sign": {"agree": 3, "disagree": 0}, "on_each_pair's_order": {"agree": 3, "disagree": 0}, "mean_difference": -0.07, "mean_absolute_difference_as_percent_of_the_mean_size": 2.7, "mean_absolute_difference_in_changes_between_members_as_percent_of_their_mean_size": 15.8}, "RPBE against r²SCAN+rVV10": {"on_each_member's_sign": {"agree": 3, "disagree": 0}, "on_each_pair's_order": {"agree": 3, "disagree": 0}, "mean_difference": 0.7, "mean_absolute_difference_as_percent_of_the_mean_size": 27.5, "mean_absolute_difference_in_changes_between_members_as_percent_of_their_mean_size": 52.6}}}, {"quantity": "the adsorption energy, in eV", "methods_and_checks": ["Plane-wave PAW DFT on slabs in VASP 6.6.1, with no zero-point terms. A learned potential proposed the structures, r²SCAN+rVV10 converged them, and any other method is a single point on those. Where 17 saddles from the same search were set against experiments, mostly for small molecules on silicon and metals, r²SCAN+rVV10's energy from the gas was off by 0.38 eV on average (70% of their mean size), and too low in 16. Against seven measured activation energies of eliminations from silanes, halodisilanes and germanes in the gas, r²SCAN+rVV10 with zero-point terms was off by 0.18 eV on average (8%), and missed our mark on the changes between like reactions (0.28 eV off, or about 100% of their mean size). On those molecules ωB97M-V (7%) and CCSD(T) (5%) met our marks. The highest step of one atom's removal didn't predict the measured activation energies of eight whole etches of Si and SiO₂, and missed our mark. Three of those, all by halogens or their atoms, had a stage for which no path to a stable product was found, and the other five were off by 0.8 eV on average (about 80%). These checks, and any counts of repeated searches, are from calculations in our DFT code, another code. The quickest 26 of 28 steps that were searched afresh in both codes had the same sort of outcome, though in one a search found only a part of the path. Their r²SCAN+rVV10 barriers and other energies differed by a mean 0.018 eV (under 2%), and by at most 0.05 eV but for two reaction energies (0.13 and 0.28 eV), whose searches probably found different products. The other 2 weren't compared. RPBE has no dispersion term, so can put a state that dispersion binds, as it does a large adsorbed molecule, far too high. The methods' agreement is therefore also counted without it."], "members": [{"member": "0, (*N)₃SiF, bond to *N (a back bond)", "note": "Its own record lists a doubt.", "r²SCAN+rVV10": -0.34, "HSE06-D3(BJ)": -0.28, "rev-vdW-DF2": -0.28, "RPBE": 0.1}, {"member": "1, (*N)₂SiF₂, bond to *N (a back bond)", "note": "Its own record lists a doubt.", "r²SCAN+rVV10": -0.42, "HSE06-D3(BJ)": -0.35, "rev-vdW-DF2": -0.37, "RPBE": 0.04}, {"member": "2, (*N)SiF₃, bond to *N (a back bond)", "note": "Its own record lists a doubt.", "r²SCAN+rVV10": -0.43, "HSE06-D3(BJ)": -0.34, "rev-vdW-DF2": -0.37, "RPBE": 0.11}], "agreement": {"margin": 0.03, "all methods but RPBE": {"on_each_member's_sign": {"agree": 3, "disagree": 0}, "on_each_pair's_order": {"agree": 2, "disagree": 0, "too_close_to_tell": 1}}, "all methods": {"on_each_member's_sign": {"agree": 0, "disagree": 3}, "on_each_pair's_order": {"agree": 1, "disagree": 0, "too_close_to_tell": 2}}, "HSE06-D3(BJ) against r²SCAN+rVV10": {"on_each_member's_sign": {"agree": 3, "disagree": 0}, "on_each_pair's_order": {"agree": 2, "disagree": 0, "too_close_to_tell": 1}, "mean_difference": 0.0733, "mean_absolute_difference_as_percent_of_the_mean_size": 18.5, "mean_absolute_difference_in_changes_between_members_as_percent_of_their_mean_size": 33.3}, "rev-vdW-DF2 against r²SCAN+rVV10": {"on_each_member's_sign": {"agree": 3, "disagree": 0}, "on_each_pair's_order": {"agree": 2, "disagree": 0, "too_close_to_tell": 1}, "mean_difference": 0.0567, "mean_absolute_difference_as_percent_of_the_mean_size": 14.3, "mean_absolute_difference_in_changes_between_members_as_percent_of_their_mean_size": 11.1}, "RPBE against r²SCAN+rVV10": {"on_each_member's_sign": {"agree": 0, "disagree": 3}, "on_each_pair's_order": {"agree": 1, "disagree": 0, "too_close_to_tell": 2}, "mean_difference": 0.48, "mean_absolute_difference_as_percent_of_the_mean_size": 121.0, "mean_absolute_difference_in_changes_between_members_as_percent_of_their_mean_size": 111.1}}}, {"quantity": "the reaction energy, in eV", "methods_and_checks": ["Plane-wave PAW DFT on slabs in VASP 6.6.1, with no zero-point terms. A learned potential proposed the structures, r²SCAN+rVV10 converged them, and any other method is a single point on those. Where 17 saddles from the same search were set against experiments, mostly for small molecules on silicon and metals, r²SCAN+rVV10's energy from the gas was off by 0.38 eV on average (70% of their mean size), and too low in 16. Against seven measured activation energies of eliminations from silanes, halodisilanes and germanes in the gas, r²SCAN+rVV10 with zero-point terms was off by 0.18 eV on average (8%), and missed our mark on the changes between like reactions (0.28 eV off, or about 100% of their mean size). On those molecules ωB97M-V (7%) and CCSD(T) (5%) met our marks. The highest step of one atom's removal didn't predict the measured activation energies of eight whole etches of Si and SiO₂, and missed our mark. Three of those, all by halogens or their atoms, had a stage for which no path to a stable product was found, and the other five were off by 0.8 eV on average (about 80%). These checks, and any counts of repeated searches, are from calculations in our DFT code, another code. The quickest 26 of 28 steps that were searched afresh in both codes had the same sort of outcome, though in one a search found only a part of the path. Their r²SCAN+rVV10 barriers and other energies differed by a mean 0.018 eV (under 2%), and by at most 0.05 eV but for two reaction energies (0.13 and 0.28 eV), whose searches probably found different products. The other 2 weren't compared. RPBE has no dispersion term, so can put a state that dispersion binds, as it does a large adsorbed molecule, far too high. The methods' agreement is therefore also counted without it."], "members": [{"member": "0, (*N)₃SiF, bond to *N (a back bond)", "note": "Its own record lists a doubt. It's to the lowest product found, which is at another bond or site than the path. The path's own is +0.59 eV in r²SCAN+rVV10.", "r²SCAN+rVV10": -1.04, "HSE06-D3(BJ)": -0.81, "rev-vdW-DF2": -0.79, "RPBE": 0.11}, {"member": "1, (*N)₂SiF₂, bond to *N (a back bond)", "note": "Its own record lists a doubt. It's to the lowest product found, which is at another bond or site than the path. The path's own is -0.80 eV in r²SCAN+rVV10.", "r²SCAN+rVV10": -1.07, "HSE06-D3(BJ)": -0.89, "rev-vdW-DF2": -0.92, "RPBE": -0.37}, {"member": "2, (*N)SiF₃, bond to *N (a back bond)", "note": "Its own record lists a doubt.", "r²SCAN+rVV10": -0.59, "HSE06-D3(BJ)": -0.44, "rev-vdW-DF2": -0.62, "RPBE": -0.68}], "agreement": {"margin": 0.03, "all methods but RPBE": {"on_each_member's_sign": {"agree": 3, "disagree": 0}, "on_each_pair's_order": {"agree": 2, "disagree": 0, "too_close_to_tell": 1}}, "all methods": {"on_each_member's_sign": {"agree": 2, "disagree": 1}, "on_each_pair's_order": {"agree": 0, "disagree": 2, "too_close_to_tell": 1}}, "HSE06-D3(BJ) against r²SCAN+rVV10": {"on_each_member's_sign": {"agree": 3, "disagree": 0}, "on_each_pair's_order": {"agree": 2, "disagree": 0, "too_close_to_tell": 1}, "mean_difference": 0.187, "mean_absolute_difference_as_percent_of_the_mean_size": 20.7, "mean_absolute_difference_in_changes_between_members_as_percent_of_their_mean_size": 16.7}, "rev-vdW-DF2 against r²SCAN+rVV10": {"on_each_member's_sign": {"agree": 3, "disagree": 0}, "on_each_pair's_order": {"agree": 2, "disagree": 0, "too_close_to_tell": 1}, "mean_difference": 0.123, "mean_absolute_difference_as_percent_of_the_mean_size": 15.9, "mean_absolute_difference_in_changes_between_members_as_percent_of_their_mean_size": 58.3}, "RPBE against r²SCAN+rVV10": {"on_each_member's_sign": {"agree": 2, "disagree": 1}, "on_each_pair's_order": {"agree": 0, "disagree": 2, "too_close_to_tell": 1}, "mean_difference": 0.587, "mean_absolute_difference_as_percent_of_the_mean_size": 71.9, "mean_absolute_difference_in_changes_between_members_as_percent_of_their_mean_size": 258.3}}}]}